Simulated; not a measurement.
{"formula": "Sr5P8", "space_group": "C2/m", "property": "a calculation that gave no result", "of": {"calculation": "a search for hops corrected by DFT", "settings": {"ion": "Sr", "by": "interstitial", "directions": 1}}, "method": {"name": "a search for hops corrected by DFT, for the crystal as relaxed in r²SCAN+rVV10", "program": "UPET 0.3.1, and the DFT code"}, "notes": ["The remaining notes are on the crystal's structure and ground state.", "The gap in r²SCAN+rVV10 is typically 20 to 30% too narrow, by our tests."], "structure": {"cell": {"a": 7.219, "b": 12.406, "c": 7.826, "beta": 108.19}, "sites": [["Sr", "2a", 0, 0, 0], ["Sr", "4g", 0, 0.3234, 0], ["Sr", "4h", 0, 0.1651, 0.5], ["P", "4i", 0.2891, 0, 0.7391], ["P", "4i", 0.4481, 0, 0.3393], ["P", "8j", 0.2245, 0.3527, 0.7352]], "relaxed_in": "r²SCAN+rVV10", "starting_structure": "a calculated one, made by putting other elements into a structure from the Materials Project or the Crystallography Open Database and relaxing it with the learned potential PET-OMat"}, "ground_state": {"method": "r²SCAN+rVV10", "program": "dft", "energy_above_hull_meV_per_atom": 5, "magnetic_order": "none"}, "notes_on_the_results": {"notes": ["No barrier is given for interstitial Sr, since DFT didn't settle the saddle in 10 steps from the learned potential's structure. The search ran in the learned potential PET-MAD, in a supercell of 52 atoms that repeats every 8.8 Å, with the crystal's lattice held. The interstitial is made by adding Sr²⁺, against a uniform background charge. As the potential relaxes it in this supercell, without DFT, the interstitial can rest in several forms. Form A is at (0.08, 0.00, 0.36), with 5 P at 2.69 to 2.92 Å and 3 Sr at 2.95 to 3.26 Å. Form B, which is 0.09 eV higher, is at (0.37, 0.35, 0.13), with 4 P at 2.73 to 2.91 Å and 4 Sr at 3.05 to 3.09 Å. Form C, which is 0.16 eV higher, is at (0.36, 0.19, 0.61), with 5 P at 2.68 to 2.86 Å and 3 Sr at 2.97 to 3.22 Å. Form D, which is 0.27 eV higher, is a pair of Sr atoms 2.87 Å apart that share one Sr1 site. In r²SCAN+rVV10, form A is the lowest, and form C is 0.10 eV higher, form B is 0.21 eV higher and form D is 0.27 eV higher. Energies are counted from the interstitial's lowest form, and the potential's values, in the same supercell, are in brackets. Those values, all of the potential's other figures below and the lengths of the hops come from structures that the potential relaxed and DFT didn't. The interstitial's hops calculated in r²SCAN+rVV10 are one from form A to form C, in which 2 atoms move together, by 2.46 and 2.36 Å, with its saddle at 0.22 eV (0.38); one from form C to form C, of 2.50 Å along ⟨212⟩, at 0.35 eV (0.51); one from form C to form C, in which 2 atoms move together, by 2.51 and 2.51 Å, at 0.46 eV (0.66); one from form A to form D, in which 2 atoms move together, by 1.77 and 1.43 Å, at 0.47 eV (0.40); one from form C to form C, in which 2 atoms move together, by 2.51 and 2.36 Å, at 0.55 eV (0.67); one from form A to form C, of 3.33 Å, at 0.65 eV (0.68). DFT's steps broke off before they had settled the saddle at 0.65 eV, so that energy is only the last step's, and is no result. The potential's own energies, on structures that it relaxed and DFT didn't, give 0.51 eV in this supercell. Taken as they stand, DFT's give a path along b at 0.35 eV. That figure comes from a run that broke down, so it is no result. The potential's own figures are also in doubt, since the interstitial's forms shift against each other by 0.49 eV between supercells of 52 and 312 atoms. Within one search, any second potential only recalculates the energies, with no atom moved, and its figures aren't given here."]}, "run_times": {"this_calculation": ["The learned potential PET-MAD, relaxations and nudged elastic bands for an interstitial's hops, then single points of the smaller cell in PET-OMat (53 atoms, at least 26 paths, minima and saddles relaxed again with 313 atoms): 61 min on 16 vCPUs (AMD EPYC).", "The learned potential PET-MAD, finite-difference Hessian to precondition DFT's steps, 10 runs (53 atoms): 36 to 46 s each on 4 vCPUs (AMD EPYC), summing to 6.8 min.", "r²SCAN+rVV10 single point, 29 runs (53 atoms, 1 k-point, charged cell): 18 to 35 s each on 4 vCPUs, summing to 13 min.", "Together these used 18 vCPU-hours."]}}